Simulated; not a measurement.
{"formula": "UAuGa", "space_group": "P6_3/mmc", "property": "relaxed structure and formation energy", "method": {"name": "r²SCAN", "program": "dft", "known_error": "On compounds of Pa to Cm in our tests, with or without rVV10, it missed over 50 measured formation enthalpies by 0.07 to 0.08 eV per atom and 147 volumes by 2.2% on average. Its competing phases and elements may have used any of our builds. Put on one zero, their energies agreed within 0.13 meV per atom in nine of ten, but about one magnetic run in fifty ended in another state."}, "notes": ["A learned potential took the relaxation's first steps, and DFT finished it. No distortion of lower symmetry was looked for, except any that an order of spins or orbitals brings, so the crystal may be unstable against one.", "The values with spin–orbit coupling rest on a further run, with no atom moved and the spins started along c. All the others leave it out. With Pa to Cm we haven't tested the coupling's effect on the formation energy against measurement, and it can differ much between functionals and between programs.", "The hull is built from a list of measured and predicted phases of these elements, in the same method. Most of those were relaxed by a learned potential and then loosely by DFT, which in a few left the potential's cell as it was.", "In our tests the cohesive energies of 22 transition metals missed by 0.4 eV per atom on average, and a compound carries its elements' errors in proportion.", "In our tests the cohesive energies of Th to Cm missed by up to 1 eV per atom.", "The states at the Fermi level are averaged over about 0.1 eV.", "The formation energy is relative to α-U, fcc Au and α-Ga.", "Our list of phases has no other structure of this formula, so none was compared.", "The relaxed crystal is itself among the listed phases, one from the Materials Project.", "A partly filled 5f shell has several states in r²SCAN, and a calculation can end in one that is up to 0.1 eV per atom above the lowest, with another gap and another ranking of the magnetic orders. In our tests, r²SCAN's volumes for metals with moments on uranium ran from 4% too small to 7% too large.", "The moments on uranium are the spins alone, without the orbital moment, which opposes the spin and is usually as large or larger. The real moments on uranium, and their order, may be quite different, and in many such metals they vanish.", "Uranium has no stable isotope, so this crystal is radioactive.", "DFT can miss strong correlation in the 5f bands of uranium, so the real states at the Fermi level may be quite different.", "r²SCAN can give a metal moments that are too large, or that the real one lacks, and can choose the wrong order."], "values": {"formation_energy_eV_per_atom": -0.465, "energy_above_hull_meV_per_atom": 0, "cohesive_energy_eV_per_atom": 4.37, "band_gap_eV": 0.0, "states_at_fermi_level_per_eV_per_atom": 0.47, "unenhanced_sommerfeld_coefficient_mJ_per_K2_per_mol_of_atoms": 1.1, "density_g_per_cm3": 14.13, "volume_Å3_per_atom": 19.77, "magnetic_order": "antiferromagnetic", "kind_of_order_is_decided_in_this_method": true, "net_moment_μB_per_formula_unit": 0.0, "formation_energy_with_spin_orbit_eV_per_atom": -0.472, "band_gap_with_spin_orbit_eV": 0.0, "states_at_fermi_level_with_spin_orbit_per_eV_per_atom": 0.46, "dimensions_of_bonding": 3, "is_polar": false, "nearest_neighbours_Å": {"Au–Ga": 2.77, "U–U": 2.97}, "neighbours": {"U": "2 U at 2.97 Å, 6 Au at 3.14 Å and 6 Ga at 3.14 Å", "Au": "5 Ga (3 at 2.77 and 2 at 2.97 Å) and 6 U at 3.14 Å", "Ga": "5 Au (3 at 2.77 and 2 at 2.97 Å) and 6 U at 3.14 Å"}, "lowest_mixture_of_other_formulas": [{"formula": "U2Au3Ga", "space_group": "C2/c", "share_of_atoms": 0.667, "formation_energy_eV_per_atom": -0.502, "structure_is_from": "Alexandria"}, {"formula": "UGa2", "space_group": "P6/mmm", "share_of_atoms": 0.333, "formation_energy_eV_per_atom": -0.388, "structure_is_from": "the Materials Project"}], "energy_above_that_mixture_meV_per_atom": -1}, "structure": {"cell": {"a": 4.799, "c": 5.945}, "sites": [["U", "2a", 0, 0, 0], ["Au", "2c", "1/3", "2/3", 0.25], ["Ga", "2d", "1/3", "2/3", 0.75]], "relaxed_in": "r²SCAN", "before_relaxation": {"source": "a calculated one from the Materials Project", "space_group": "P6_3/mmc", "cell": {"a": 4.826, "c": 5.888}, "sites": [["U", "2a", 0, 0, 0], ["Au", "2c", "1/3", "2/3", 0.25], ["Ga", "2d", "1/3", "2/3", 0.75]]}}, "run_times": {"relaxation_and_ground_state": ["The learned potential PET-OMat, first guess at the structure, which DFT may not use (6 atoms): 11 s on 4 vCPUs (AMD EPYC).", "r²SCAN single point, 6 runs: from 9 s (6 atoms, 384 k-points, light settings) to 31 s (6 atoms, 384 k-points, spin-polarised, light settings) on 4 vCPUs (Intel Xeon), summing to 2.0 min.", "r²SCAN single point, 6 runs (spin-polarised): from 8 s to 1.9 min (both of those: 12 atoms, 192 k-points, light settings) on 16 vCPUs, summing to 4.0 min.", "r²SCAN relaxation, 6 runs (spin-polarised): from 39 s (6 atoms, 448 k-points, 5 steps) to 52 min (12 atoms, 180 k-points, 20 steps) on 16 vCPUs (Intel Xeon), summing to 62 min.", "r²SCAN relaxation, with its SCF unconverged (12 atoms, 180 k-points, spin-polarised): 3.0 min on 16 vCPUs (Intel Xeon).", "r²SCAN single point, 2 runs (12 atoms, 378 k-points, spin-polarised): 2.2 to 6.2 min each on 16 vCPUs (Intel Xeon).", "r²SCAN single point with band energies (12 atoms, 378 k-points, bands at 180 k-points, spin-polarised): 4.3 min on 16 vCPUs (Intel Xeon).", "r²SCAN single point with density of states (12 atoms, 90 k-points, 720-point k-mesh for the density of states, spin-polarised): 33 s on 16 vCPUs (Intel Xeon).", "r²SCAN+SOC single point with density of states (12 atoms, 90 k-points, 720-point k-mesh for the density of states): 97 s on 16 vCPUs (Intel Xeon).", "Together these used 23 vCPU-hours."]}}